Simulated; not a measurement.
{"formula": "MnWO4", "space_group": "P2/c", "property": "the optical frequencies, with the atoms that move in each", "method": {"name": "lattice dynamics at Γ, starting from the crystal as relaxed in HSEsol", "program": "our DFT code", "run_in": "HSEsol", "as_run": ["Our DFT code calculated the vibrations at Γ by perturbation theory in HSEsol, for the relaxed crystal, in its magnetic order. The force constants come from a coarser k-mesh than usual, on which soft polar vibrations come out too soft."], "in_general": "The harmonic frequencies at the zone centre of the primitive cell are calculated in the ground state's own method and magnetic order, for a metal or an insulator. They leave out the longitudinal shift, anharmonicity and the rest of the zone, so they can't show that a crystal is stable. Against 15 or more crystals' measurements, r²SCAN's and HSE06's highest frequency was typically 2 or 3% off, more if soft. Our DFT code gives the force constants, or VASP the forces on displaced atoms, from which our own scripts take them. The scripts impose the crystal's symmetry and the acoustic sum rule, and find the modes."}, "notes": ["Our DFT code calculated the vibrations at Γ by perturbation theory in HSEsol, for the relaxed crystal, in its magnetic order. The force constants come from a coarser k-mesh than usual, on which soft polar vibrations come out too soft."], "structure": {"cell": {"a": 4.778, "b": 5.717, "c": 4.945, "beta": 91.09}, "sites": [["Mn", "2e", 0, 0.1822, 0.25], ["W", "2f", 0.5, 0.6797, 0.25], ["O", "4g", 0.2478, 0.1265, 0.605], ["O", "4g", 0.2898, 0.3971, 0.0586]], "relaxed_in": "HSEsol", "starting_structure": "a measured one from the Crystallography Open Database"}, "values": {"lowest_optical_vibration_at_Γ_in_cm⁻¹": 92, "highest_vibration_at_Γ_without_the_longitudinal_shift_in_cm⁻¹": 907}, "notes_on_the_results": {"notes": ["Optical vibrations at Γ in cm⁻¹, each with the element that has the largest share of its kinetic energy: 92 (81% W), 134 (50% W), 150 (48% O), 166 (64% Mn), 171 (85% O), 174 (81% Mn), 184 (71% Mn), 198 (73% Mn), 213 (57% Mn), 247 (80% O), 268 (95% O), 277 (84% O), 283 (36% O), 289 (52% O), 301 (83% O), 318 (99% O), 336 (98% O), 347 (86% O), 364 (89% O), 407 (97% O), 427 (99% O), 456 (97% O), 503 (96% O), 522 (99% O), 561 (100% O), 564 (90% O), 677 (95% O), 680 (97% O), 715 (97% O), 778 (89% O), 789 (91% O), 885 (99% O), 907 (96% O). In a polar crystal these are the transverse frequencies.", "Each element's frequency in cm⁻¹, if one of its atoms moved in every primitive cell, all in step, with the other atoms held, as a root mean square over sites and directions: Mn 197, W 261 and O 521. The root mean square of all the frequencies at Γ, with the three acoustic ones as zero, is 446 cm⁻¹."]}, "run_times": {"this_calculation": ["Our DFT code, HSEsol DFPT Γ-point phonons with their ground state (24 atoms, 18 k-points, spin-polarised): 46 min on 32 vCPUs (Intel Xeon)."]}}